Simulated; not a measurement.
{"formula": "Cs4Sb2Se5", "space_group": "Cm", "property": "relaxed structure and formation energy", "method": {"name": "r²SCAN+rVV10", "program": "dft"}, "notes": ["A learned potential took the relaxation's first steps, and DFT finished it. No distortion of lower symmetry was looked for, except any that an order of spins or orbitals brings, so the crystal may be unstable against one.", "The values with spin–orbit coupling rest on a further run, with no atom moved. All the others leave it out.", "The hull is built from a list of measured and predicted phases of these elements, in the same method. Most of those were relaxed by a learned potential and then loosely by DFT, which in a few left the potential's cell as it was.", "A label such as Cs1 counts that element's sites, in the structure's order.", "The formation energy is relative to bcc Cs, rhombohedral Sb and trigonal Se.", "Our list of phases has no other structure of this formula, so none was compared.", "The gap in r²SCAN+rVV10 is typically 20 to 30% too narrow, by our tests."], "structure": {"cell": {"a": 11.521, "b": 8.414, "c": 9.991, "beta": 106.46}, "sites": [["Cs", "2a", 0, 0, 0], ["Cs", "2a", 0.1035, 0, 0.5798], ["Cs", "2a", 0.3427, 0, 0.3498], ["Cs", "2a", 0.6642, 0, 0.6306], ["Sb", "2a", 0.4352, 0, 0.8755], ["Sb", "2a", 0.7078, 0, 0.2566], ["Se", "2a", 0.6732, 0, 0.9854], ["Se", "4b", 0.0817, 0.2662, 0.2914], ["Se", "4b", 0.4112, 0.2261, 0.7023]], "relaxed_in": "r²SCAN+rVV10", "before_relaxation": {"source": "a calculated one from the Alexandria database", "space_group": "Cm", "cell": {"a": 12.052, "b": 8.559, "c": 10.253, "beta": 104.95}, "sites": [["Cs", "2a", 0, 0, 0], ["Cs", "2a", 0.1282, 0, 0.5783], ["Cs", "2a", 0.3672, 0, 0.343], ["Cs", "2a", 0.6894, 0, 0.6253], ["Sb", "2a", 0.4528, 0, 0.8591], ["Sb", "2a", 0.717, 0, 0.239], ["Se", "2a", 0.6798, 0, 0.9725], ["Se", "4b", 0.1049, 0.2644, 0.2896], ["Se", "4b", 0.4348, 0.2285, 0.6942]]}}, "values": {"formation_energy_eV_per_atom": -1.016, "energy_above_hull_meV_per_atom": 31, "cohesive_energy_eV_per_atom": 3.04, "band_gap_eV": 2.18, "gap_is_direct": true, "least_direct_gap_eV": 2.18, "density_g_per_cm3": 4.18, "volume_Å3_per_atom": 42.22, "magnetic_order": "none", "formation_energy_with_spin_orbit_eV_per_atom": -1.014, "band_gap_with_spin_orbit_eV": 2.11, "least_direct_gap_with_spin_orbit_eV": 2.14, "dimensions_of_bonding": 3, "is_polar": true, "nearest_neighbours_Å": {"Sb–Se": 2.53, "Cs–Se": 3.52}, "neighbours": {"Cs1": "5 Se (2 at 3.58, 2 at 3.67 and 1 at 3.73 Å) [distorted CsSe₅ square pyramid]", "Cs2 and Cs3": "6 Se at 3.56 to 3.90 Å", "Cs4": "7 Se at 3.52 to 3.80 Å", "Sb1 and Sb2": "3 Se at 2.53 to 2.65 Å [SbSe₃ trigonal pyramid]", "Se1": "2 Sb at 2.62 and 2.65 Å (105° apart) and 2 Cs at 3.52 and 3.73 Å", "Se2": "1 Sb at 2.53 Å and 5 Cs at 3.56 to 3.80 Å", "Se3": "1 Sb at 2.53 Å and 6 Cs at 3.57 to 3.90 Å"}, "shortest_distances_of_other_pairs_Å": {"Cs–Sb": 3.91, "Cs–Cs": 3.96}, "lowest_mixture_of_other_formulas": [{"formula": "Cs3SbSe3", "space_group": "P2_13", "share_of_atoms": 0.636, "formation_energy_eV_per_atom": -1.161, "structure_is_from": "the Materials Project"}, {"formula": "CsSbSe2", "space_group": "P2_1/c", "share_of_atoms": 0.364, "formation_energy_eV_per_atom": -0.848, "structure_is_from": "the Materials Project"}], "energy_above_that_mixture_meV_per_atom": 31}, "notes_on_the_results": {"notes": ["Through its 3 Se, each Sb shares a corner with 1 Sb (Sb–Se–Sb 105°). That count leaves out Cs.", "No moments survive from a start with parallel spins.", "The band gap is direct, at the zone-boundary point k = (1, 0, −0.5). Here k is in the reciprocal axes of the conventional cell."], "on_the_method": {"known_error": "On compounds with a large volume per atom in our tests, it missed measured formation enthalpies by 0.06 eV per atom and volumes by 1.7% on average. Its competing phases and elements may have used any of our builds. Put on one zero, their energies agreed within 0.13 meV per atom in nine of ten, but about one magnetic run in fifty ended in another state."}}, "run_times": {"relaxation_and_ground_state": ["The learned potential PET-MAD, first guess at the structure, which DFT may not use (11 atoms): 15 s on 4 vCPUs (AMD EPYC).", "r²SCAN+rVV10 single point (11 atoms, 24 k-points, spin-polarised): 8 s on 16 vCPUs (AMD EPYC).", "r²SCAN+rVV10 single point (11 atoms, 16 k-points): 8 s on 4 vCPUs (AMD EPYC 9R45).", "r²SCAN+rVV10 relaxation, 2 runs (11 atoms): 25 s (96 k-points, 2 steps) and 41 s (24 k-points, 10 steps) on 4 vCPUs (AMD EPYC 9R45).", "r²SCAN+rVV10 single point with band energies, 4 runs (11 atoms, 24 k-points): from 14 s (bands at 10 k-points) to 63 s (bands at 43 k-points) on 4 vCPUs, summing to 2.1 min.", "r²SCAN+rVV10+SOC single point with band energies (11 atoms, 16 k-points, bands at 11 k-points): 37 s on 4 vCPUs (AMD EPYC 9R45).", "Together these used 19 vCPU-minutes."]}}